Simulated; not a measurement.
{"formula": "CuOsF6", "space_group": "P-1", "property": "Mössbauer parameters", "of": {"nucleus": "189Os"}, "method": {"name": "r²SCAN", "program": "dft", "known_error": "These runs use the DFT code's usual PAW data, as the ground state did."}, "notes": ["The parameters are for atoms at rest. Velocities are for the γ ray of 36.2 keV. They are calculated without the U, on the structure and in the magnetic order that r²SCAN+U gave. The coupling is eQVzz, for the ground level's tabulated quadrupole moment Q of +860 mb (Stone, IAEA, INDC(NDS)-0833, 2021).", "The hyperfine field rests on the calculated magnetic order, leaves out its orbital and dipolar parts, which can be as large, and isn't given as a value. It has hardly been tested at this nucleus, and may be several times off.", "The isomer shift is against a source of ¹⁸⁹Ir, from the density at the nucleus by a straight line that is fitted to the measured shifts of 5 sites. So few sites, none of them in an alloy, make the known error itself unsure, and three of them are complex ions, which we calculated in salts of our own choice. We haven't compared this nucleus's calculated couplings with measured ones.", "Spin–orbit coupling is left out, which can move the gradients at and beside Os. In our tests it moved some heavy elements' by next to nothing, and Bi's in Bi₂Se₃ by over half.", "The gradients are those of the magnetic state, whose order, uneven filling of the orbitals or slight distortion can give a site a gradient or an asymmetry that the structure's symmetry forbids.", "The gradient at Os depends on how its open d shell is filled, which spin–orbit coupling, left out here, can change. In our tests on four salts of Fe with nearly degenerate d orbitals, the splittings were mostly 1.6 to 3 times too large.", "The remaining notes are on the crystal's structure and ground state.", "The magnetic orders were compared without spin–orbit coupling, which is strong on Os, and can change which is lowest.", "r²SCAN+U can choose the wrong magnetic order, or give one to a crystal that really has none.", "With a U, an order of the d orbitals can distort a crystal far more than it really does."], "caution": "The crystal's structure or ground state is in some doubt; see the notes after the results.", "values": {"sites": {"Os": {"isomer_shift_mm_per_s": 1.38, "quadrupole_coupling_mm_per_s": 11.57, "Vzz_1e21_V_per_m2": 16.2, "asymmetry": 0.11, "Vzz_axis": "at 22° to its shortest bond (to F)", "contact_hyperfine_field_T": null}}}, "structure": {"cell": {"a": 4.915, "b": 4.983, "c": 5.343, "alpha": 115.26, "beta": 90.26, "gamma": 118.19}, "sites": [["Cu", "1a", 0, 0, 0], ["Os", "1f", 0.5, 0, 0.5], ["F", "2i", 0.108, 0.8662, 0.2606], ["F", "2i", 0.2568, 0.8535, 0.7542], ["F", "2i", 0.4198, 0.5454, 0.2665]], "relaxed_in": "r²SCAN+U (U = 3 eV on Cu)", "starting_structure": "a calculated one, made by putting other elements into a structure from the Materials Project or the Crystallography Open Database and relaxing it with the learned potential PET-OMat"}, "ground_state": {"method": "r²SCAN+U", "program": "dft", "energy_above_hull_meV_per_atom": 24, "magnetic_order": "antiferromagnetic", "kind_of_order_is_decided_in_this_method": false}, "notes_on_the_results": {"notes": ["At Os the calculation gives a contact hyperfine field of size 102.0 T.", "By Löwdin's projections in the DFT code, Os's d orbitals hold 5.60 electrons, and dxy + dx²−y² − (dxz + dyz)/2 − dz² is +0.46, with z along the axis of Vzz. These counts move charge from anions to cations, so they compare only between sites with like neighbours, and to about 0.03 electron. A positive imbalance makes Vzz more positive, but uneven p orbitals, which aren't counted, often outweigh it.", "The remaining notes are on the crystal's structure and ground state.", "The crystal's relaxation began in space group R-3 with 8 atoms in the primitive cell, and didn't keep that symmetry.", "The magnetic order is undecided, since the lowest states are too close to rank with confidence.", "The gap depends on the order: in r²SCAN+U and on the same k-points, another state, with a net moment of 3.0 μB per formula unit, has no gap.", "The electrons with a U may settle in several states, and this is the lowest that a search found in this cell.", "The crystal has moments on Os, which has no U, and in our tests on such compounds the gap in r²SCAN+U was typically a third of HSE06's."]}, "run_times": {"this_property": ["r²SCAN single point with electric field gradients (16 atoms, 200 k-points, spin-polarised): 18 s on 16 vCPUs (Intel Xeon).", "r²SCAN single point, 3 runs (16 atoms, spin-polarised): from 10 s (48 k-points) to 69 s (200 k-points) on 16 vCPUs, summing to 2.3 min.", "Together these used 42 vCPU-minutes."]}}